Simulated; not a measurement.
{"formula": "Cu3TaS4", "space_group": "P-43m", "property": "core-level shift in X-ray photoemission", "of": {"line": "Cu 2p", "reference": "copper, in space group 225"}, "method": {"name": "r²SCAN without spin–orbit coupling, with a core electron taken out of one atom in a supercell of 32 atoms, and the valence electrons relaxed (ΔSCF). Our own script subtracts the reference crystal's result", "program": "VASP 6.6.1, with our DFT code and pydefect 0.10.1 for a charged supercell's images", "known_error": "In our tests on 31 lines of mostly covalent crystals with a gap and no oxygen or halogen, it missed the measured shifts by 0.3 eV on average, usually too high, and by about 0.9 in diamond, AlN and ZnS, while in ionic oxides most shifts were about 1 eV too high."}, "notes": ["The hole leaves the supercell charged. The screening part includes a correction of +0.41 eV for its periodic images, with the electrons' permittivity of 5.8 that our DFT code gives in r²SCAN.", "Counted from the valence band's top, as the known error's measurements of such crystals are too, a shift tells as much of that top as of the atom's charge. Counted from the Fermi level, as most spectra are, the line would lie higher by up to that top's real distance from the conduction band. The top is r²SCAN's, whose error differs between kinds of state, so a small shift between two crystals with unlike tops may be the functional's.", "A positive shift is a higher binding energy than the reference's. The initial-state part is from the level's depth in the ground state, and the screening part is positive where the hole is screened less well than in the reference. Satellites, vibrations and surfaces are left out.", "The level's depth is from the crystal's own cell, and the screening part from two runs of the supercell with the same settings, with the hole and without. There the hole's atom is a species of its own, and the others may have softer PAW files.", "The reference was calculated at its measured structure.", "The remaining notes are on the crystal's structure and ground state.", "r²SCAN puts Cu's and Ag's filled d levels too high, so such a compound's gap is typically 0.6 to 1.1 eV too narrow, and can close."], "values": {"binding_energy_from_the_valence_band_top_eV": 932.55, "binding_energy_shift_eV": -0.15, "initial_state_part_eV": -1.05, "screening_part_eV": 0.89, "counted_from": "the valence band's top", "reference_counted_from": "the Fermi level"}, "structure": {"cell": {"a": 5.493}, "sites": [["Cu", "3c", 0, 0.5, 0.5], ["Ta", "1b", 0.5, 0.5, 0.5], ["S", "4e", 0.2576, 0.2576, 0.2576]], "relaxed_in": "r²SCAN", "starting_structure": "a calculated one from the Materials Project"}, "ground_state": {"method": "r²SCAN", "program": "our DFT code", "energy_above_hull_meV_per_atom": 0, "magnetic_order": "none"}, "run_times": {"this_property": ["Our DFT code, r²SCAN DFPT permittivity and Born charges with their ground state (8 atoms, 108 k-points, 108-point k-mesh for the density and further k-points of its own for the field's response): 14 s on 4 vCPUs (AMD EPYC).", "pydefect, image-charge correction: 1 s on 4 vCPUs (Intel Xeon).", "Its runs, timed or not, include those on its reference."]}}